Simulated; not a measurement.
{"fragment": "NH3", "formula": "H3N", "covered_by": "PhEt*, 2 in the cell, or 1.1 a nm²", "abbreviations": {"PhEt": "ethylbenzene, C8H10"}, "face": "Mo(110)", "about": "Part of a network of reactions for the thermal atomic layer deposition of Mo on itself. The slab was cut from the crystal at rev-vdW-DF2's lattice (a = 3.149 Å), and is 6.7 Å thick, with its lowest 50% of atoms held. In rev-vdW-DF2's tests of this slab with Cl, CO and an adatom, a finer k-mesh than the energies' moved an energy of adsorption by up to 0.03 eV (1.5%), a wider cell (where the site was the same) by 0.02 eV (0.8%), and more held layers by 0.02 eV (0.9%), where the percentages are of those energies' mean size. ", "method": "Plane-wave PAW DFT in our DFT code. rev-vdW-DF2 made the structures and vibrations, from starts that learned potentials proposed, and r²SCAN+rVV10, optB88-vdW and RPBE are single points on those structures. optB88-vdW is close kin to rev-vdW-DF2, so their agreement shows little. RPBE has no dispersion, so it binds large fragments too weakly, to the slab and to each other. A star marks what is adsorbed. Energies are electronic, with no zero-point energy unless they say so. PET-MAD ran with D3 dispersion. The slab is Mo100, with its lowest 50 atoms held, in a cell of 1.75 nm² by 25 Å, with a dipole correction. Its k-mesh is 2×2 shifted for structures and 3×3 for energies, which are extrapolated from a Gaussian smearing of 0.2 eV. Each energy had a search for lower electronic states. rev-vdW-DF2's also tested for a magnet, and the other methods have spin only where it found one. In a bond or a structure the slab's atoms are marked (s) and the layer's (l), and z is from the slab's highest atom under the layer alone. Atoms count as bonded within 1.22 times the sum of their covalent radii plus 0.1 Å, and hollows of different stacking aren't told apart. Wavenumbers are with the slab held still, so by the reduced mass the stretch of a bond to one of its atoms is too low, by up to about half where that atom is much the lighter. The layer is held still too, so the stretch of a heavy atom's bond to one of its light atoms can be several times too low. The layer's copies are spectators, and whatever the equation names is added to them. Every structure has that same count, which stay whole on the slab but are arranged anew, and its energy is taken against the layer alone, as its own search arranged it, which needn't be the lowest way. What is added can squeeze the spectators into the rest of a small cell, which can cost more than on a wide face at this coverage. Only a metal atom that is added, bare or in a complex, may bond to spectators, and not if one of its ligands is their like. Any other bond to one counts as another species, and so as another step. Whether such a layer would form, or last at a process's temperature, isn't tested here.", "the_layer_alone_in_rev-vdW-DF2": {"copies_by_their_bonds": {"C to 1 Mo (×3); C to 2 Mo (×2); C to 3 Mo": 2}}, "known_errors": ["Against 9 binding energies of H, O and small molecules on Ru, Rh and Ir, derived from measurements, the mean absolute error was 0.33 eV (29% of the mean size) in rev-vdW-DF2, 0.49 (43%) in r²SCAN+rVV10, 0.33 (29%) in optB88-vdW and 0.29 (25%) in RPBE. In rev-vdW-DF2, all of them were too strong. RPBE's error is mostly that of NH₃ and two alkanes, which it binds too weakly or not at all. In rev-vdW-DF2, 7 differences between them of over 0.2 eV (0.61 on average) were 25% off, and 100% had the right sign. So rev-vdW-DF2 missed our pass mark (0.2 eV and 25%, with differences under 50% off and 85% right in sign). Trends between faces are barely tested. No measured case had a halogen, a precursor or a large ligand, or was on Mo or a compound.", "That check is of clean faces. Among spectators only two values were checked, water's binding among O on Ru and CO's barrier to burning among O on Rh (with 0.44 of a layer, against the measured 0.5), and the mean absolute error was 0.18 eV (20% of the mean size) in rev-vdW-DF2, 0.33 (37%) in r²SCAN+rVV10, 0.18 (21%) in optB88-vdW and 0.27 (30%) in RPBE. These are too few for a pass.", "A lower arrangement may exist. A fragment that is no step's reactant has seldom had such a start.", "Of 161 random states and tops on covered faces, a search twice as long from another seed found one lower by over 0.1 eV for 29 (18%), by 1.12 eV at most, and only a higher one for 25. It found one for 1 of the 2 that had none.", "In 14 random cases with no spin in the narrower cells, VASP's r²SCAN+rVV10 gave the saddles' heights over their two ends within 0.008 eV of this program's on average (1.0% of their mean size), and 0.04 eV at worst."], "search": "The learned potential PET-MAD relaxed 56 starts, and then 32 changes to the lowest. Another learned potential relaxed the lowest again. DFT relaxed 4 of the proposed structures.", "reaction": "NH3(g) → NH3*", "its_energy_eV": {"covered": {"rev-vdW-DF2": -1.02, "r²SCAN+rVV10": -1.1, "optB88-vdW": -1.02, "RPBE": -0.57, "range": "0.53 eV, 57% of their mean size (0.08 eV without RPBE)", "signs": "agree"}, "clean": {"rev-vdW-DF2": -1.12, "r²SCAN+rVV10": -1.21, "optB88-vdW": -1.12, "RPBE": -0.67}}, "rise_from_the_clean_face_eV": {"rev-vdW-DF2": 0.1, "r²SCAN+rVV10": 0.12, "optB88-vdW": 0.09, "RPBE": 0.1, "range": "0.03 eV, 29% of their mean size (0.03 eV without RPBE)", "signs": "agree"}, "in_rev-vdW-DF2": {"bonded": "N to 1 Mo", "bonded_on_the_clean_face": "N to 1 Mo", "bonds_to_the_slab_Å": {"N1–Mo(s)": [2.3]}, "own_bonds_Å": {"N1–H2": 1.03, "N1–H3": 1.02, "N1–H4": 1.02}, "bader_charge_e": 0.03, "bader_charges_e": {"N1": -1.08, "H2": 0.37, "H3": 0.37, "H4": 0.37}, "work_function_eV": {"the_layer_alone": 3.9, "with_it": 3.58}, "wavenumbers_cm-1": "79 87 118 320 517 542 1118 1567 1572 3296 3419 3426", "to_the_nearest_spectators_Å": ["H2–H(l) 3.78", "H3–H(l) 4.38"], "structure_Å": "N1 0.00 0.00 2.29; H2 -0.82 0.52 2.63; H3 -0.05 -0.96 2.66; H4 0.85 0.45 2.65; Mo(s) 0.02 -0.01 -0.01; H(l) -3.80 2.79 2.10; H(l) 3.93 -2.68 2.10"}, "notes": ["Some of the clean face's values are from a cell of another width."], "run_times": ["a search for a fragment's layers with the learned potential PET-MAD (226 atoms): 3,383 s on 16 vCPUs (AMD EPYC).", "anneals by molecular dynamics, and relaxations with a learned potential, and not DFT (136 atoms): 85 s on one shared H100.", "relaxations with a learned potential, and not DFT, 2 runs (136 to 140 atoms): 2 s each on one shared H100.", "rev-vdW-DF2 relaxation of a slab in our DFT code, 8 runs (136 to 140 atoms): 370 to 1,700 s each on 16 vCPUs (AMD EPYC, Intel Xeon).", "a run of our DFT code that needed more memory (136 atoms): 284 s on 16 vCPUs (AMD EPYC).", "rev-vdW-DF2 single point on a slab in our DFT code, with a search for lower electronic states (136 atoms): 433 s on 32 vCPUs (Intel Xeon).", "a search for a fragment's poses with the learned potential PET-MAD (104 atoms): 131 s on 16 vCPUs (Intel Xeon).", "a search for a fragment's poses among spectators with the learned potential PET-MAD (140 atoms): 256 s on 16 vCPUs (AMD EPYC).", "rev-vdW-DF2 single point on a slab in our DFT code, with a search for lower electronic states, 3 runs (136 to 140 atoms): 87 to 907 s each on 16 vCPUs (AMD EPYC, Intel Xeon).", "r²SCAN+rVV10 single point on a slab in our DFT code, with a search for lower electronic states, 2 runs (136 to 140 atoms): 457 to 1,256 s each on 16 vCPUs (AMD EPYC, Intel Xeon).", "optB88-vdW single point on a slab in our DFT code, with a search for lower electronic states, 2 runs (136 to 140 atoms): 118 to 162 s each on 16 vCPUs (AMD EPYC, Intel Xeon).", "RPBE single point on a slab in our DFT code, with a search for lower electronic states, 2 runs (136 to 140 atoms): 111 to 323 s each on 16 vCPUs (AMD EPYC, Intel Xeon).", "rev-vdW-DF2 force constants of an adsorbate by finite differences in our DFT code (140 atoms): 1,037 s on 16 vCPUs (AMD EPYC)."]}